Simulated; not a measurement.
{"formula": "Mg7In2", "space_group": "P-31m", "property": "plasma frequency and Fermi velocity", "method": {"name": "r²SCAN", "program": "The DFT code and BoltzTraP2 26.3.1", "known_error": "In our tests on 28 metals, its plasma frequencies missed the measured ones by 13% in the median and were mostly too high, most of all in the magnets Fe and FeSn, at 1.7 and 2.6 times the measured."}, "notes": ["BoltzTraP2 interpolated the bands from 6105 irreducible k-points. The sums over the Fermi surface are at 300 K, without spin–orbit coupling. The plasma frequency is Drude's, unscreened. All electrons are taken to have one mean free path λ, which isn't calculated. Correlations that make electrons heavier are left out."], "structure": {"cell": {"a": 5.597, "c": 7.577}, "sites": [["Mg", "1a", 0, 0, 0], ["Mg", "6k", 0.3346, 0, 0.3317], ["In", "2c", "1/3", "2/3", 0]], "relaxed_in": "r²SCAN", "starting_structure": "a calculated one from the Alexandria database"}, "values": {"plasma_frequency_eV": 6.39, "rms_fermi_velocity_1e5_m_per_s": 9.78, "resistivity_times_mean_free_path_1e-16_ohm_m2": 12.7, "lowest_plasma_frequency_eV": 5.79, "highest_plasma_frequency_eV": 6.66, "resistivity_times_mean_free_path_along_best_axis_1e-16_ohm_m2": 12.0, "resistivity_times_mean_free_path_along_worst_axis_1e-16_ohm_m2": 14.5}, "ground_state": {"method": "r²SCAN", "program": "dft", "energy_above_hull_meV_per_atom": 49, "magnetic_order": "none"}, "notes_on_the_results": {"notes": ["The plasma frequency is 6.66 eV in the ab plane and 5.79 along c, with a root mean square of 6.39. On their own k-mesh, these sums have 0.37 states per eV and atom at the Fermi level.", "The resistivity times λ is 12.0 × 10⁻¹⁶ Ω m² in the ab plane and 14.5 along c, with a harmonic mean of 12.7."]}, "run_times": {"this_property": ["r²SCAN single point with band energies (9 atoms, 294 k-points, bands at 50 k-points): 11 s on 4 vCPUs (AMD EPYC).", "r²SCAN single point with band energies, 12 runs (9 atoms, 294 k-points): from 6 s (bands at 128 k-points) to 35 s (bands at 2,035 k-points) on 16 vCPUs (AMD EPYC), summing to 3.4 min.", "BoltzTraP2, band interpolation and Boltzmann transport, 5 runs (9 atoms, 10 bands): from 15 s (50 irreducible k-points) to 47 s (2,261 irreducible k-points) on 4 vCPUs (AMD EPYC), summing to 1.9 min.", "BoltzTraP2, band interpolation and Boltzmann transport (9 atoms, 10 bands, 6,105 irreducible k-points): 2.6 min on 32 vCPUs (AMD EPYC).", "Together these used 2.4 vCPU-hours."]}}